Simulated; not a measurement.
{"property": "core-level binding energies and their shifts (XPS)", "surface": "bare Ru(0001)", "species": "CF2 (difluorocarbene), adsorbed whole. Its C is bonded to 2 Ru of the surface; 1 of its F is bonded to 1 Ru of the surface.", "structure_from": "r²SCAN+rVV10 in our DFT code relaxed it, after a search with a learned potential. It's the lowest structure found in which the adsorbate stays whole, and its reactions, which may lead lower, weren't searched for. In that functional it lies at -2.90 eV from the clean slab and the free adsorbate.", "series": ["Core levels after adsorption of CFx on bare Ru(0001), changing the number of F", "Core levels after adsorption of CF2 on the close-packed faces of bare metals, changing the metal", "Core levels after adsorption of CF2 on the metals, nitrides and oxides that meet in selective deposition, changing the surface", "Core levels after adsorption of CF2 on Ru(0001), changing how the surface is ended"], "slab": "The slab was cut from the bulk crystal, with 4 atomic layers. The lowest 2 are held at the bulk's places. Here its cell has 64 Ru, C and 2 F in all, on 1.01 nm², which makes 0.99 of the added species per nm².", "definition": "A binding energy is the energy that takes one electron out of that atom's core shell, with the other electrons relaxed and the nuclei held, as in the main line of an X-ray photoelectron spectrum (XPS). It counts from the Fermi level. For a shift from a gas, the clean face's work function is added. A shift is this line less the other, so that a positive one is a higher binding energy. Its initial-state part is the change in the depth of the shell's Kohn–Sham level without a hole, and its final-state part is the rest, which is negative where the hole is better screened. Satellites, multiplets and vibrations are left out.", "method": "Plane-wave PAW DFT in VASP 6.6.1, in r²SCAN, RPBE and PBEsol, all on that one structure, with a cutoff of 450 eV, real-space projectors, Gaussian smearing of 0.15 eV, a shifted 3×3 mesh, and the Coulomb kernel cut off across the vacuum. The PAW files are Ru, C and F. Each energy is the difference of two self-consistent total energies, with and without the hole (ΔSCF). The hole is spherical and has no spin, and the rest of the core is frozen. The runs have no spin. The electron goes to the Fermi level. Our own classical correction, for a charge and its mirror image with the calculated dipole, takes out the repulsion of the hole's periodic images. Charges are Bader's, from critic2, and count the hole's own. They're only a rough guide to a shift, since a hole makes its atom's basin swell, and the border between two atoms of one element moves easily. So a species' gain of Bader electrons overstates what the hole draws from the slab, most of all where its atom is bonded to the surface. A bond here is a distance within about 0.4 Å of the sum of two covalent radii.", "scale": "The calculation gives only differences, so each functional is made to match one measured line of each element, which no shift depends on: F 1s at 694.31 eV in HF gas (as given by Beach, 1985); C 1s at 290.84 eV in CH4 gas (as given by Wang and Chong, 2025); Ru 3d5/2 at 280 eV from the Fermi level in ruthenium (as given by the X-Ray Data Booklet).", "known_errors": "Our lab check was on faces of metals, clean and with atoms or small molecules. r²SCAN missed 19 measured shifts of the substrate's own top atoms by 0.07 eV on average, or 20% of their mean size (RPBE by 0.06 eV and PBEsol by 0.06 eV), and by 0.1 at most, and had the right sign in 15 of the 15 of 0.2 eV or more. It missed 34 binding energies by 0.20 eV on average, or 0.05% (RPBE by 0.26 eV and PBEsol by 0.27 eV), and by 0.7 at most. In a change of those from one species or surface to another it missed by 0.29 eV, or 23% of the changes' mean size. That met our own marks. It had no case like this one, with such a species on this sort of substrate, so these values' errors may be larger. On the molecules by which we chose the PAW files, r²SCAN's shifts differed on average from those of all-electron PySCF, whose whole core relaxes, by 0.03 eV for F (3%; 8 molecules; 0.01 eV in the final-state part alone), 0.05 eV for C (1%; 10 molecules; 0.03 eV in the final-state part alone) and 0.34 eV for Ru (5%; 3 molecules; 0.07 eV in the final-state part alone). In tests on Al, Cu or Ru, a line moved by 0.02 eV on average and 0.07 at most with the holes twice as far apart, at the same coverage (6 holes, in PBEsol); by 0.01 eV on average and 0.02 at most with a finer k-mesh (6 holes, in PBEsol); by 0.04 eV on average and 0.14 at most with a cutoff of 600 eV and exact projectors (6 holes, in r²SCAN). At the top of a tall species the holes' distance moved one by 0.11 eV. No thicker slab of a metal was tested. No shift of a surface species from a free molecule was checked against measurements, and such a one also has the error of the face's vacuum level. The lines are for this coverage, and include the field of the species in the other cells. In three PBEsol tests outside metals, a quarter of the coverage moved a line by 0.14 to 0.37 eV, or 14 to 27% of the species' change to the vacuum level. A line also depends on its structure: bonds 0.02 Å shorter moved one molecule's Hf 4f by 0.22 eV.", "substrate": {"about": "Its own lines are of a hole in a supercell of 96 atoms of the bulk crystal, at the slab's calculated lattice. The scales' crystals have lattices of their own, so even a pure metal's line can differ a little from the one that sets its scale.", "binding_energy_eV": {"Ru 3d5/2": {"r²SCAN": 279.99, "RPBE": 280.0, "PBEsol": 279.99}}, "clean_face's_work_function_eV": {"r²SCAN": 5.05, "RPBE": 4.87, "PBEsol": 5.17}, "work_function_with_the_species_in_r²SCAN_eV": 5.29}, "lines": [{"line": "F 1s", "atom": "F1", "which_is": "F in CF2, bonded to C, and to Ru of the surface", "atoms_like_it_with_itself": 1, "bond_lengths_ang": {"C": [1.43], "surface Ru": [2.38]}, "height_over_the_clean_face's_outermost_heavy_atom_ang": 2.2, "binding_energy_eV": {"r²SCAN": 685.09, "RPBE": 685.07, "PBEsol": 685.14}, "shifts": [{"from": "free CF2's F bonded to C", "eV": {"r²SCAN": -5.35, "RPBE": -5.41, "PBEsol": -5.21}, "initial-state_part_in_r²SCAN_eV": -1.22, "final-state_part_in_r²SCAN_eV": -4.13}], "in_r²SCAN": {"bader_charge_without_and_with_the_hole_e": [-0.65, -0.01], "species'_gain_of_bader_electrons_with_the_hole": 0.64, "correction_for_the_hole's_images_already_included_eV": -0.02}}, {"line": "C 1s", "atom": "C2", "which_is": "C in CF2, bonded to 2 F, and to 2 Ru of the surface", "atoms_like_it_with_itself": 1, "bond_lengths_ang": {"F": [1.34, 1.43], "surface Ru": [2.06, 2.06]}, "height_over_the_clean_face's_outermost_heavy_atom_ang": 1.6, "binding_energy_eV": {"r²SCAN": 286.51, "RPBE": 286.52, "PBEsol": 286.71}, "shifts": [{"from": "free CF2's C bonded to 2 F", "eV": {"r²SCAN": -6.64, "RPBE": -6.49, "PBEsol": -6.23}, "initial-state_part_in_r²SCAN_eV": -0.75, "final-state_part_in_r²SCAN_eV": -5.89}], "in_r²SCAN": {"bader_charge_without_and_with_the_hole_e": [0.8, 0.18], "species'_gain_of_bader_electrons_with_the_hole": 1.06, "correction_for_the_hole's_images_already_included_eV": 0.0}}, {"line": "F 1s", "atom": "F3", "which_is": "F in CF2, bonded to C", "atoms_like_it_with_itself": 1, "bond_lengths_ang": {"C": [1.34]}, "height_over_the_clean_face's_outermost_heavy_atom_ang": 2.7, "binding_energy_eV": {"r²SCAN": 685.52, "RPBE": 685.55, "PBEsol": 685.58}, "shifts": [{"from": "free CF2's F bonded to C", "eV": {"r²SCAN": -4.92, "RPBE": -4.93, "PBEsol": -4.77}, "initial-state_part_in_r²SCAN_eV": -1.25, "final-state_part_in_r²SCAN_eV": -3.67}], "in_r²SCAN": {"bader_charge_without_and_with_the_hole_e": [-0.67, 0.01], "species'_gain_of_bader_electrons_with_the_hole": 0.68, "correction_for_the_hole's_images_already_included_eV": -0.03}}, {"line": "Ru 3d5/2", "atom": "Ru4", "which_is": "surface Ru bonded to 9 Ru, and to F of the species", "atoms_like_it_with_itself": 1, "bond_lengths_ang": {"Ru": "2.56 to 2.75", "species F": [2.38]}, "height_over_the_clean_face's_outermost_heavy_atom_ang": 0.0, "binding_energy_eV": {"r²SCAN": 279.68, "RPBE": 279.68, "PBEsol": 279.71}, "shifts": [{"from": "the substrate's own line", "eV": {"r²SCAN": -0.31, "RPBE": -0.31, "PBEsol": -0.28}, "initial-state_part_in_r²SCAN_eV": -0.23, "final-state_part_in_r²SCAN_eV": -0.08}], "in_r²SCAN": {"bader_charge_without_and_with_the_hole_e": [0.11, -0.17], "correction_for_the_hole's_images_already_included_eV": 0.0}}, {"line": "Ru 3d5/2", "atom": "Ru5", "which_is": "surface Ru bonded to 9 Ru, and to C of the species", "atoms_like_it_with_itself": 2, "bond_lengths_ang": {"Ru": "2.63 to 2.75", "species C": [2.06]}, "height_over_the_clean_face's_outermost_heavy_atom_ang": 0.1, "binding_energy_eV": {"r²SCAN": 279.69, "RPBE": 279.69, "PBEsol": 279.7}, "shifts": [{"from": "the substrate's own line", "eV": {"r²SCAN": -0.31, "RPBE": -0.3, "PBEsol": -0.3}, "initial-state_part_in_r²SCAN_eV": -0.29, "final-state_part_in_r²SCAN_eV": -0.02}], "in_r²SCAN": {"bader_charge_without_and_with_the_hole_e": [0.08, -0.23], "correction_for_the_hole's_images_already_included_eV": 0.0}}], "agreement_of_the_functionals": {"shifts_whose_sign_they_agree_on": 5, "shifts_whose_sign_they_disagree_on": 0, "their_mean_span": "0.16 eV, or 5% of the shifts' mean size"}, "clean_face's_top_atoms'_binding_energies_in_r²SCAN_eV": ["Ru bonded to 9 Ru, 0.0 Å deep: 279.65", "Ru bonded to 12 Ru, 2.0 Å deep: 280.16"], "structure": {"about": "In Å, with z along the outward normal. The atoms with lines are numbered, and the rest of the species and the slab's nearest atoms follow.", "cell_ang": [[10.788, 0.0, 0.0], [-5.394, 9.343, 0.0], [0.0, 0.0, 19.0]], "atoms": ["F1 0.00 0.00 0.00", "C2 1.12 0.65 -0.61", "F3 1.83 1.06 0.45", "Ru4 -0.76 -0.43 -2.22", "Ru5 0.63 1.94 -2.14", "Ru 2.00 -0.41 -2.14", "Ru -2.07 0.36 -4.26", "Ru -0.72 -1.98 -4.26", "Ru 0.64 0.37 -4.27", "Ru 1.97 2.69 -4.28", "Ru -0.72 2.70 -4.30", "Ru -0.71 4.24 -2.23", "Ru 1.97 4.26 -2.23", "Ru -3.44 -0.42 -2.23", "Ru -2.09 -2.76 -2.23", "Ru -2.09 1.93 -2.23", "Ru 0.62 -2.77 -2.23", "Ru 3.36 1.95 -2.24"]}, "run_times": ["the ground state of a slab in VASP, in PBEsol and then RPBE and then r²SCAN (67 atoms): 1,722 s on 16 vCPUs (AMD EPYC).", "a core hole of a slab in VASP, in PBEsol and then RPBE and then r²SCAN, 5 runs (67 atoms): 1,017 to 1,836 s each on 16 vCPUs (AMD EPYC)."]}